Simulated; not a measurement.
{"formula": "Sc3Zr2N4", "space_group": "R-3m", "property": "relaxed structure and formation energy", "method": {"name": "r²SCAN", "program": "dft", "known_error": "On compounds other than oxides and halides in our tests, it missed measured formation enthalpies by 0.06 eV per atom and volumes by 1.6% on average. Its competing phases and elements may have used any of our builds. Put on one zero, their energies agreed within 0.13 meV per atom in nine of ten, but about one magnetic run in fifty ended in another state."}, "notes": ["A learned potential took the relaxation's first steps, and DFT finished it. No distortion of lower symmetry was looked for, except any that an order of spins or orbitals brings, so the crystal may be unstable against one.", "The hull is built from a list of measured and predicted phases of these elements, in the same method. Most of those were relaxed by a learned potential and then loosely by DFT, which in a few left the potential's cell as it was.", "In our tests the cohesive energies of 22 transition metals missed by 0.4 eV per atom on average, and a compound carries its elements' errors in proportion.", "The states at the Fermi level are averaged over about 0.1 eV.", "A label such as Sc1 counts that element's sites, in the structure's order.", "The formation energy is relative to hcp Sc (ferromagnetic in r²SCAN, unlike the real metal; the moments lower that metal by about 40 meV per Sc atom), ω-Zr (lower in r²SCAN than its usual form) and N₂ molecules.", "Our list of phases has no other structure of this formula, so none was compared."], "structure": {"cell": {"a": 3.218, "c": 39.658}, "sites": [["Sc", "3a", 0, 0, 0], ["Sc", "6c", 0, 0, 0.2033], ["Zr", "6c", 0, 0, 0.3998], ["N", "6c", 0, 0, 0.1001], ["N", "6c", 0, 0, 0.3007]], "relaxed_in": "r²SCAN", "before_relaxation": {"source": "a calculated one, made by putting other elements into a structure from the Materials Project or the Crystallography Open Database and relaxing it with the learned potential PET-OMat", "space_group": "R-3m", "cell": {"a": 3.227, "c": 39.671}, "sites": [["Sc", "3a", 0, 0, 0], ["Sc", "6c", 0, 0, 0.203], ["Zr", "6c", 0, 0, 0.3998], ["N", "6c", 0, 0, 0.1003], ["N", "6c", 0, 0, 0.3007]]}}, "values": {"formation_energy_eV_per_atom": -1.866, "energy_above_hull_meV_per_atom": 61, "cohesive_energy_eV_per_atom": 6.6, "band_gap_eV": 0.0, "states_at_fermi_level_per_eV_per_atom": 0.32, "unenhanced_sommerfeld_coefficient_mJ_per_K2_per_mol_of_atoms": 0.76, "density_g_per_cm3": 5.23, "volume_Å3_per_atom": 13.17, "magnetic_order": "none", "dimensions_of_bonding": 3, "is_polar": false, "nearest_neighbours_Å": {"Sc–N": 2.21, "Zr–N": 2.29}, "neighbours": {"Sc1": "6 N at 2.26 Å, 6 Sc at 3.22 Å and 6 Zr at 3.22 Å [ScN₆ octahedron]", "Sc2": "3 N at 2.21 Å, 3 Zr at 3.13 Å and 9 Sc (6 at 3.22 and 3 at 3.45 Å)", "Zr": "6 N at 2.29 Å, 6 Sc (3 at 3.13 and 3 at 3.22 Å) and 6 Zr at 3.22 Å [ZrN₆ octahedron]", "N1": "3 Sc at 2.21 Å and 3 Zr at 2.29 Å", "N2": "3 Sc at 2.26 Å and 3 Zr at 2.29 Å"}, "lowest_mixture_of_other_formulas": [{"formula": "Sc5ZrN6", "space_group": "C2/m", "share_of_atoms": 0.8, "formation_energy_eV_per_atom": -2.178, "structure_is_from": "Alexandria"}, {"formula": "Zr4N", "space_group": "Cmce", "share_of_atoms": 0.167, "formation_energy_eV_per_atom": -0.83, "structure_is_from": "Alexandria"}, {"formula": "Zr2N", "space_group": "P4_2/mnm", "share_of_atoms": 0.033, "formation_energy_eV_per_atom": -1.38, "structure_is_from": "the Materials Project"}], "energy_above_that_mixture_meV_per_atom": 61}, "notes_on_the_results": {"notes": ["Through its 6 N, Sc1 shares edges with 6 Sc and 6 Zr, and corners with 6 Zr. Through its 3 N, Sc2 shares edges with 3 Zr, and corners with 6 Sc (Sc–N–Sc 94°) and 3 Zr. Through its 6 N, Zr shares edges with 6 Sc and 6 Zr, and corners with 6 Sc.", "No lower state came from starting with parallel or opposed spins. The first, coarse run had moments, which died in the relaxation."]}, "run_times": {"relaxation_and_ground_state": ["r²SCAN single point, 9 runs (9 atoms): from 5 s (392 k-points, light settings) to 16 s (289 k-points, spin-polarised, light settings) on 4 vCPUs (AMD EPYC), summing to 93 s.", "r²SCAN single point, 3 runs (18 atoms, spin-polarised, light settings): from 8 s (169 k-points) to 17 s (196 k-points) on 16 vCPUs (AMD EPYC), summing to 40 s.", "r²SCAN relaxation, 2 runs (9 atoms, 361 k-points, spin-polarised, 6 steps): 14 to 15 s each on 16 vCPUs (AMD EPYC).", "r²SCAN single point with band energies (9 atoms, 400 k-points, bands at 165 k-points): 12 s on 4 vCPUs (AMD EPYC).", "Together these used 25 vCPU-minutes."]}}